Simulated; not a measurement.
{"formula": "Cs4IrO5", "space_group": "I4", "property": "band gap", "method": {"name": "HSE06, without phonons or spin–orbit coupling", "program": "dft", "known_error": "In our one test on a magnet of a 4d or 5d metal HSE06's gap was about 2 eV wider than the measured one, and in 44 magnetic insulators of 3d metals it missed by 0.7 eV on average."}, "notes": ["Whether the gap is direct is judged in the zone of the magnetic cell, which is twice as large as the crystal's primitive cell and folds its bands.", "Spin–orbit coupling, which is left out, may change this gap.", "The remaining notes are on the crystal's structure and ground state.", "The magnetic orders were compared without spin–orbit coupling, which is strong on Ir, and can change which is lowest.", "r²SCAN can choose the wrong magnetic order, or give one to a crystal that really has none."], "structure": {"cell": {"a": 8.867, "c": 5.894}, "sites": [["Cs", "8c", 0.1045, 0.2991, 0], ["Ir", "2a", 0, 0, 0.4554], ["O", "2a", 0, 0, 0.1421], ["O", "8c", 0.069, 0.2028, 0.5048]], "relaxed_in": "r²SCAN", "starting_structure": "a calculated one from the Alexandria database"}, "values": {"band_gap_eV": 2.41, "gap_type": "indirect", "least_direct_gap_eV": 2.44, "band_gap_with_spin_orbit_eV": null}, "ground_state": {"method": "r²SCAN", "program": "dft", "energy_above_hull_meV_per_atom": 35, "band_gap_eV": 1.2, "band_gap_with_spin_orbit_eV": 0.88, "magnetic_order": "antiferromagnetic"}, "notes_on_the_results": {"notes": ["HSE06 with spin–orbit coupling isn't set up here for magnets. The change that the coupling makes in r²SCAN would leave a gap of 2.09 eV, but what it does to this partly filled shell there needn't hold in HSE06."]}, "run_times": {"this_property": ["HSE06 single point with band energies (20 atoms, 16 k-points, bands at 4 k-points, spin-polarised): 1.9 min on 16 vCPUs (Intel Xeon)."]}}